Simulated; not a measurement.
{"compound": "Fe(C8H18N)2", "formula": "C16H36FeN2", "g_per_mol": 312.3, "ligands_with_charges_guessed_from_their_bond_lengths": {"C8H18N": "CC(C)(C)[N-]C(C)(C)C, bound by 1 N"}, "crystal": "The start is a measured structure (at 193 K, William M. Reiff et al., 2009, doi:10.1021/ja806660f; COD 4103753). As it's used here, it's in P2_12_12_1 and is made of molecules, with 4 C16H36FeN2 in a primitive cell.", "method": "Plane-wave PAW DFT in VASP 6.6.1, at 520 eV, without spin–orbit coupling. rev-vdW-DF2 relaxed the crystal, with its cell and in its starting symmetry unless a mode at Γ proved clearly unstable, and the free molecule. r²SCAN-D4, r²SCAN+rVV10 and, in all but the dearest crystals, PBE0-D4 are single points on those structures. The compound is taken to stay this crystal and to evaporate whole: melting, other crystal forms, the loss of a ligand and decomposition weren't calculated, so a value doesn't show that it can be sublimed. Each molecule is in a cube that keeps it over 9 Å from its images, with a dipole correction. The crystal's k-mesh is 2×2×1 for its energies, in a primitive cell of 7.6×11.0×21.8 Å, and repeats over at least 10.5 Å for its relaxation. PBE0's exact exchange is cut off at 7 Å in both phases. No larger or smaller molecule was tried in the vapour. Its vibrations weren't calculated, so it has no vapour pressure, and the crystal's stability is untested.", "known_errors": ["In a check against measurements, rev-vdW-DF2 met our marks for enthalpies and temperatures, but missed our mark for changes between like compounds. They're mostly halides, carbonyls, cyclopentadienyls and β-diketonates, with no amide or alkoxide. Some vibrations, single points and gases' shapes were redone after its first scores.", "On 69 measured crystals the enthalpy's mean error was 13% in rev-vdW-DF2, 13% in r²SCAN-D4, 19% in r²SCAN+rVV10 and 11% in PBE0-D4, with biases of +8%, +3%, +17% and +3%. Part of that is the measurements', as two of one compound differ by 13% on average, in the 39 that have several. In rev-vdW-DF2 the change between 92 like pairs was off by 14 kJ/mol (81% of its mean size), with the right sign in 40 of the 53 changes of 10 kJ/mol or more.", "On 29, the kelvins at which a measured pressure is reached were off by 8%, 12%, 8% and 12%, in that order of methods, and the pressures by a mean 1.0, 1.6, 1.0 and 1.7 powers of ten. For the 16 metal-organics, hypothetical packings included, log10 of the calculated pressure over the measured one averaged +1.2, +1.9, +0.1 and +2.4, and 9 M(acac)3's entropies of sublimation were 12 to 20% too high, which r²SCAN+rVV10's high enthalpies offset.", "Hypothetical packings were off by 24% in 25 enthalpies and 15% in 6 temperatures, in rev-vdW-DF2. The worst temperature, ZrBr4's, was off by -44%.", "A second DFT program, our DFT code, repeated 44 early crystals' static energies on the same structures. It differed by a mean 1.5% in r²SCAN+rVV10, but was always lower in rev-vdW-DF2: by 4 to 7% for compounds with carbon, and by up to 18% for halides.", "In small crystals, 680 eV (six tested) or finer grids (five) moved the static energies by 0.6% at most. Another 3 Å on the least vacuum and the mesh's least repeat (eleven) moved them by up to 0.3%, or 2% in SbI3. A larger cell for the vibrations moved six crystals' entropies by up to 1.6%, and their lowest optical modes by up to 7%, but in 39 whose first cell had forces of over 0.04 eV/Å it moved the entropy by up to 6%, and in 17 of those a low mode by 10 to 58%. ", "For a random 30 early molecules of over 35 atoms, a longer search of the gas's shapes, from another seed, gained at most 0.6 kJ/mol (0.3% of the static energy). "], "spin": {"net_unpaired_electrons": "4", "about": "The lowest that was found in r²SCAN, for the molecule in its starting shape. It's held in both phases, with the crystal's molecules parallel.", "others_in_kJ_per_mol_above_it": {"2": 110, "0": 296}}, "sublimation": [{"change": "Fe(C8H18N)2, crystal → Fe(C8H18N)2, gas", "static_energy_kJ_per_mol": {"rev-vdW-DF2": 112.9, "r²SCAN-D4": 101.8, "r²SCAN+rVV10": 118.3, "PBE0-D4": 94.6, "range": "23.7 kJ/mol, 22% of their mean size"}, "enthalpy_at_298_K_kJ_per_mol_guessed_as_2RT_less": {"rev-vdW-DF2": 108.0, "r²SCAN-D4": 96.9, "r²SCAN+rVV10": 113.3, "PBE0-D4": 89.6, "range": "23.7 kJ/mol, 23% of their mean size"}}], "parts_of_the_first_static_energy_kJ_per_mol": {"parting_the_rigid_molecules_in_rev-vdW-DF2": 114.2, "their_relaxing_in_the_gas_in_rev-vdW-DF2": -1.3, "the_D4_term_of_r²SCAN-D4": 71.6, "the_D4_term_of_PBE0-D4": 111.5}, "in_rev-vdW-DF2": {"mean_bonds_Å": {"measured": {"Fe–N": 1.88}, "relaxed_crystal": {"Fe–N": 1.875}, "gas": {"Fe–N": 1.872}}, "crystal": {"density_g_per_cm3": 1.14, "short_contacts_between_molecules_Å": {"C···H": 2.77, "H···H": 2.26, "C···C": 3.55}, "space_group": "P2_12_12_1", "hall_symbol": "P 2ac 2ab", "cell_Å_and_degrees": [7.565, 11.038, 21.798, 90.0, 90.0, 90.0], "fractional_sites": "Fe 0.2520 0.3762 0.1272; N 0.1625 0.5346 0.1257; N 0.3417 0.2179 0.1280; C 0.0098 0.6801 0.1997; C 0.9961 0.4567 0.2109; C 0.8324 0.5552 0.1255; C 0.3675 0.5517 0.0418; C 0.1234 0.7009 0.0459; C 0.3710 0.7111 0.1227; C 0.5050 0.2986 0.2133; C 0.4918 0.0749 0.2037; C 0.6719 0.1976 0.1294; C 0.3834 0.0492 0.0497; C 0.1385 0.1977 0.0438; C 0.1342 0.0407 0.1258; C 0.0048 0.5602 0.1636; C 0.2495 0.6249 0.0859; C 0.4981 0.1937 0.1667; C 0.2560 0.1261 0.0887; H 0.1295 0.6853 0.2283; H 0.0059 0.7603 0.1697; H 0.8942 0.6853 0.2305; H 0.9980 0.3672 0.1875; H 0.8727 0.4601 0.2377; H 0.1083 0.4611 0.2431; H 0.8200 0.6325 0.0939; H 0.7161 0.5564 0.1561; H 0.8287 0.4711 0.0983; H 0.4593 0.4925 0.0680; H 0.4497 0.6118 0.0133; H 0.2862 0.4948 0.0111; H 0.0382 0.6421 0.0178; H 0.2017 0.7587 0.0147; H 0.0390 0.7612 0.0735; H 0.2947 0.7748 0.1509; H 0.4548 0.7649 0.0914; H 0.4576 0.6583 0.1532; H 0.5040 0.3873 0.1891; H 0.6274 0.2960 0.2407; H 0.3915 0.2952 0.2450; H 0.3709 0.0705 0.2318; H 0.6062 0.0707 0.2351; H 0.4969 0.9938 0.1743; H 0.6844 0.1203 0.0979; H 0.7869 0.1957 0.1605; H 0.6776 0.2817 0.1022; H 0.4676 0.1070 0.0207; H 0.3060 0.9895 0.0192; H 0.4688 0.9908 0.0779; H 0.0443 0.2563 0.0692; H 0.0587 0.1367 0.0149; H 0.2200 0.2547 0.0134; H 0.0507 0.9863 0.0947; H 0.0471 0.0943 0.1559; H 0.2099 0.9776 0.1546"}, "gas": {"Fe(C8H18N)2": {"search": "The learned potential OrbMol-v2 relaxed 40 shaken starts, with any groups turned, and no other isomer tried. DFT relaxed the shape that it has in the crystal's start, and the potential's lowest. The first ended lower, by 1.5 kJ/mol. Its first single points settled in a higher electronic state, so each method's is the lowest from 4 starts.", "ligand_atoms_at_bonding_distance": "Fe has 2 N", "dipole_D_in_r²SCAN": 0.01, "structure_Å": "Fe 0.000 0.000 0.000; N 0.920 1.110 1.195; N -0.920 -1.110 -1.195; C 1.249 1.283 3.715; C -0.784 0.305 2.694; C -0.416 2.759 2.533; C 2.273 1.491 -0.761; C 2.431 3.156 1.065; C 3.411 0.854 1.356; C 0.074 -2.816 0.184; C -1.868 -3.474 -1.203; C 0.354 -2.979 -2.281; C -1.812 -0.966 -3.576; C -1.563 1.020 -2.118; C -3.349 -0.634 -1.608; C 0.298 1.386 2.507; C 2.226 1.658 0.770; C -0.629 -2.559 -1.163; C -1.894 -0.485 -2.114; H 1.740 0.299 3.742; H 2.025 2.061 3.708; H 0.672 1.404 4.646; H -1.486 0.300 1.834; H -1.388 0.498 3.596; H -0.328 -0.693 2.788; H 0.292 3.596 2.481; H -1.000 2.871 3.462; H -1.104 2.838 1.677; H 2.093 0.433 -1.045; H 3.263 1.764 -1.161; H 1.515 2.124 -1.248; H 1.621 3.756 0.622; H 3.384 3.489 0.621; H 2.479 3.372 2.141; H 3.500 0.978 2.443; H 4.361 1.183 0.903; H 3.276 -0.218 1.143; H 0.961 -2.156 0.295; H 0.438 -3.854 0.252; H -0.612 -2.633 1.026; H -2.566 -3.222 -0.390; H -1.554 -4.522 -1.071; H -2.407 -3.412 -2.159; H -0.095 -2.900 -3.279; H 0.674 -4.025 -2.139; H 1.247 -2.335 -2.254; H -0.795 -0.832 -3.975; H -2.502 -0.371 -4.197; H -2.097 -2.020 -3.690; H -1.568 1.424 -1.084; H -2.314 1.592 -2.687; H -0.574 1.202 -2.566; H -4.034 -0.029 -2.225; H -3.418 -0.285 -0.566; H -3.696 -1.674 -1.645"}}}, "run_times": ["r²SCAN single point on a molecule, to choose its spin, in VASP, 3 runs (55 atoms): 125 to 370 s each on 16 vCPUs (AMD EPYC).", "rev-vdW-DF2 relaxation of a crystal and its cell in VASP (220 atoms): 1,700 s on 32 vCPUs (AMD EPYC).", "single points on a crystal, up to r²SCAN+rVV10, in VASP (220 atoms): 2,407 s on 32 vCPUs (Intel Xeon).", "single points on a crystal, up to PBE0, in VASP (220 atoms): 10,986 s on 32 vCPUs (AMD EPYC).", "rev-vdW-DF2 single point on a molecule in its crystal's shape, in VASP (55 atoms): 4,119 s on 16 vCPUs (AMD EPYC).", "a search of a molecule's shapes, with the learned potential OrbMol-v2 (55 atoms): 167 s on 8 vCPUs (AMD EPYC).", "rev-vdW-DF2 relaxation of a molecule in VASP, 2 runs (55 atoms): 1,053 to 1,328 s each on 16 vCPUs (AMD EPYC, Intel Xeon).", "single points on a molecule, up to r²SCAN+rVV10, in VASP, 4 runs (55 atoms): 4,571 to 5,610 s each on 16 vCPUs (AMD EPYC).", "single points on a molecule, up to PBE0, in VASP, 4 runs (55 atoms): 3,346 to 6,074 s each on 16 vCPUs (AMD EPYC, Intel Xeon)."]}